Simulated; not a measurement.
{"property": "capture of carriers at a defect's level", "host": "4H-SiC", "formula": "SiC", "space_group": "P6_3mc", "defect": "B on a site of C next to an interstitial O", "symbol": "B_C–O_i", "level": "(+1/0)", "lies_on": "the hexagonal site of C", "series": ["Capture at the levels of B_C–O_i in 4H-SiC", "Capture at the (+1/0) level of B_C in 4H-SiC, alone and with a neighbouring defect", "Capture at the (+1/0) level of O_i in 4H-SiC, alone and with a neighbouring defect"], "method": "Every value is calculated by DFT, and not measured, in our plane-wave PAW DFT code. Each is under its method's name: the screened hybrid HSE06; DD-r²SCAN, which is r²SCAN with a share of 1/ε∞ = 0.151 of unscreened exact exchange; the middle-range hybrid HISS; or plain r²SCAN, whose gap is too narrow. The cell has 160 sites, on r²SCAN's lattice, with a shifted 2×2×2 k-mesh and smooth cutoffs centred on 510 eV (HSE06 and HISS) and 540 eV (DD-r²SCAN and r²SCAN). Each charge's start came from a search of many sites, shapes and spins in r²SCAN and HSE06, on an earlier build. HSE06 relaxed those starts. To find two states that a downhill path joins, one charge's structure is then given the other charge and relaxed. Each method relaxed both states at those spins, and followed each along the line through the minima, with closed shells kept unpolarised. Lower electronic states were searched for at both minima's structures, and not at the other points. The points take a looser SCF tolerance than the default, which moved a test's energy by under 0.2 meV. Where the carrier leaves its orbital on the defect, the difference of the two curves is extended as a straight line. Levels have Kumagai and Oba's correction (Phys. Rev. B 89, 195205), and count from that method's own band edges. The ions beyond the cell are added, as a second vibration that a point charge displaces, to the relaxation energies, Huang–Rhys factors, light, barriers and cross-sections. Cross-sections follow Alkauskas, Yan and Van de Walle (Phys. Rev. B 90, 075202), on each method's anharmonic curves. All take HSE06's electron–phonon coupling with the bands within 26 meV of the edge, uncorrected for the cell's charge, and a point charge's Sommerfeld factor at HSE06's harmonic mean mass. That analysis is by our own code. There is no spin–orbit coupling, dispersion term, vibrational entropy or narrowing of the gap by vibrations.", "lab_check": {"result": "This kind missed most of the marks that were set before it was compared with measurements. Only its levels passed. The figures are HSE06's, mostly for Si, Ge and GaN, and no gate oxide or silicon nitride was checked.", "levels": "Passed in HSE06 and DD-r²SCAN, and missed in the other two. 55 of 57 were found, and missed by 0.13 eV on average (10% of the gap), and by up to 0.67. DD-r²SCAN's missed by 0.13, HISS's by 0.18 and r²SCAN's by 0.28. Differences within a host missed by 0.14 eV, which is 90% of their mean size, though those over 0.2 eV had the right sign in 93% of pairs. The only three in oxides (Ga₂O₃ and ZnO) were all about 0.4 eV too shallow (34 to 71% of their depth). HSE06's gaps of GaN and AlN are 8% too narrow, and the other hybrids' 5 to 16% too wide. Oxides' gaps may be further off.", "relaxation_energies": "Missed. 20 were too large by 0.17 eV on average (53% of the measured mean), as an offset and not a factor, and the other hybrids' were larger still. In GaN about 0.07 eV of that comes from how the measured ones are defined. Changes within a host were good to 28%, and those over 0.1 eV had the right sign in 96% of pairs. Ten phonon energies were 37% too low, largely as they leave out the ions beyond the cell.", "light": "Missed. All 16 energies were too low, by 0.45 eV on average (17%; DD-r²SCAN's missed by 12% and HISS's by 11%) and by up to 1.3 in ZnO, though changes over 0.2 eV within a host all had the right sign. Ten widths in GaN were within 11% on average, but their order was unreliable.", "cross_sections": "Missed badly. 30 of 44 got a value. The 16 that release under three times their relaxation energy were off by a median factor of 10, and by up to 10⁵. The other 14 were off by a median factor of about 6,000, and by up to 10¹⁰ or more, nearly all too low, as were all 7 at attractive centres.", "barriers": "Missed. The cross-sections' own had a value for only 11, which missed by 0.02 eV on average, or as much as their size. Of the 16 classical barriers on the curves, 8 were under 0.1 eV, and the rest were 0.12 to 2.3 eV. So a high barrier or a small cross-section here doesn't show that the real capture is slow."}, "known_error": "A random sample, of 69 levels of 25 defects, was repeated in HSE06 in a cell about twice as large, at one k-point. In gaps over 2 eV the levels moved by 0.3% of the gap on average, the relaxation energies by 1.5% of their mean and the barriers by 5% of theirs. In narrower gaps those were 1.3%, 7% and 27%, the last mostly in a few cases. Cross-sections typically moved under twofold, but at worst by over 10⁵ (in Ge). By the later, fuller set of those repeats, about one in nine distances between the minima, and one in seven Huang–Rhys factors, moved by 10% or more. Searching 26 crossings in all coordinates changed their barriers by about 20% of their mean, and lowered 5 by over 0.1 eV. In a small cell, VASP's HSE06 repeated 172 sums of the two relaxation energies to 0.3% of their mean in the wider gaps, and to 0.5% in the narrower. In one more it ended in another electronic state, and was 55% higher. A barrier that rests on an extended curve is rough. Searching 61 defects again, with three times the random moves, found a lower state at 7 of their 183 stable charges (4%).", "definitions": "Q is the mass-weighted distance along the straight line from the higher charge's minimum (x = 0) to the lower's (x = 1). A charge's relaxation energy is its energy at the other's structure above its own minimum. Its phonon energy is from the cell's curvature along Q about that minimum, and its Huang–Rhys factor counts the phonons in its relaxation. A barrier on the curves is the least classical energy at which the two states meet, with the carrier at its band's edge. Tunnelling or a crossing off the line can make a real activation energy far lower, and a repulsive centre's field adds to it. Marcus's is (released − λ)²/4λ, for the mean relaxation energy λ, where the two are within twofold. A capture is inverted if it releases more than the final charge's relaxation energy. Light's energies are vertical ones, between the level and that band's edge. They're given where they lie in the gap and both charges keep the carrier on the defect, and don't show that it glows. A width is at half height, for a Gaussian. It takes one vibration along the line for all those in the cell, and so is narrower than they would give wherever soft and stiff ones both take part. A cross-section is for direct capture by many phonons alone, into one final structure, and is the coefficient over √(3kT/m), with the density-of-states mass. It leaves out capture through excited or hydrogen-like states, other vibrations, Auger capture and light, so a real one can be far larger. The carrier is taken to be in its band, though many oxides trap holes by themselves. A host's atom between the sites, with an empty site beside it, has sometimes just swung aside by about 1 Å, with its bonds whole. A small v is a vacancy.", "notes_with_values_in_HSE06_unless_they_name_another_method": ["Some of these results are doubtful; see the notes after them."], "band_gap_eV": {"HSE06": 3.14, "DD-r²SCAN": 3.5, "HISS": 3.68, "r²SCAN": 2.61}, "level_above_valence_band_eV": {"HSE06": 1.86, "DD-r²SCAN": 1.93, "HISS": 2.2, "r²SCAN": 1.41}, "distance_between_the_minima_u½Å": {"HSE06": 1.99, "DD-r²SCAN": 1.95, "HISS": 1.98, "r²SCAN": 1.97}, "longest_move_of_an_atom_Å": {"HSE06": 0.23, "DD-r²SCAN": 0.23, "HISS": 0.23, "r²SCAN": 0.23}, "part_of_each_relaxation_energy_from_ions_beyond_the_cell_eV": 0.09, "states": [{"charge": 1, "net_spin_μB": 0, "structure_in_HSE06": "One O lies 0.84 Å from a 4-fold site of C, with 1 B at 1.37 Å and 2 Si at 1.73 to 1.78 Å. One B lies 0.54 Å from a 4-fold site of C, with 1 O at 1.37 Å and 2 Si at 1.89 Å. Those two atoms are 1.37 Å apart.", "relaxation_energy_eV": {"HSE06": 1.17, "DD-r²SCAN": 1.17, "HISS": 1.3, "r²SCAN": 1.06}, "phonon_energy_meV": {"HSE06": 48, "DD-r²SCAN": 49, "HISS": 51, "r²SCAN": 48}, "Huang_Rhys_factor": {"HSE06": 23.0, "DD-r²SCAN": 23.0, "HISS": 25.0, "r²SCAN": 21.0}}, {"charge": 0, "net_spin_μB": 1, "structure_in_HSE06": "One O lies 0.97 Å from a 4-fold site of C, with 1 B at 1.40 Å and 2 Si at 1.62 to 1.86 Å. One B lies 0.44 Å from a 4-fold site of C, with 1 O at 1.40 Å and 3 Si at 1.89 to 2.09 Å. Those two atoms are 1.40 Å apart.", "relaxation_energy_eV": {"HSE06": 0.73, "DD-r²SCAN": 0.77, "HISS": 0.79, "r²SCAN": 0.73}, "phonon_energy_meV": {"HSE06": 52, "DD-r²SCAN": 53, "HISS": 54, "r²SCAN": 51}, "Huang_Rhys_factor": {"HSE06": 13.0, "DD-r²SCAN": 14.0, "HISS": 14.0, "r²SCAN": 13.0}}], "electron_capture": {"reaction": "B_C–O_i(+1) + e⁻ → B_C–O_i(0)", "centre": "attractive", "energy_released_eV": {"HSE06": 1.28, "DD-r²SCAN": 1.57, "HISS": 1.48, "r²SCAN": 1.2}, "barrier_on_the_curves_eV": {"HSE06": "not found, as the level stops moving", "DD-r²SCAN": "not found, as the level stops moving", "HISS": "not found, as the level stops moving", "r²SCAN": "not found, as the level stops moving"}, "Marcus's_barrier_eV": {"HSE06": 0.03, "DD-r²SCAN": 0.09, "HISS": 0.05, "r²SCAN": 0.03}, "emitted_light_eV": {"HSE06": 0.55, "DD-r²SCAN": 0.8, "HISS": 0.7, "r²SCAN": 0.48}, "its_width_at_0_K_eV": {"HSE06": 0.31, "DD-r²SCAN": 0.32, "HISS": 0.32, "r²SCAN": 0.3}, "absorbed_light_that_frees_the_carrier_eV": {"HSE06": 2.44, "DD-r²SCAN": 2.74, "HISS": 2.78, "r²SCAN": 2.27}, "no_cross_section": "The curves give none."}, "hole_capture": {"reaction": "B_C–O_i(0) + h⁺ → B_C–O_i(+1)", "centre": "neutral", "energy_released_eV": {"HSE06": 1.86, "DD-r²SCAN": 1.93, "HISS": 2.2, "r²SCAN": 1.41}, "barrier_rests_on_an_extended_curve_in": "r²SCAN", "barrier_on_the_curves_eV": {"r²SCAN": 0.04}, "Marcus's_barrier_eV": {"HSE06": 0.22, "DD-r²SCAN": 0.24, "HISS": 0.32, "r²SCAN": 0.07}, "emitted_light_eV": {"HSE06": 0.7, "DD-r²SCAN": 0.76, "HISS": 0.9, "r²SCAN": 0.34}, "its_width_at_0_K_eV": {"DD-r²SCAN": 0.56, "HISS": 0.62}, "absorbed_light_that_frees_the_carrier_eV": {"HSE06": 2.59, "DD-r²SCAN": 2.7, "HISS": 2.99, "r²SCAN": 2.13}, "direct_multiphonon_cross_section_at_300_K_cm²": {"HSE06": 4.3e-16, "DD-r²SCAN": 2.2e-16, "HISS": 1.3e-16, "r²SCAN": 3.8e-15}, "its_range_among_the_hybrids_in_decades": 0.5, "in_HSE06": {"coupling_eV_per_u½Å": 0.029, "coupling_taken_at": "B_C–O_i(+1)", "Sommerfeld_factor_at_300_K": 1.0, "coefficient_at_300_K_cm³_per_s": 3.9e-09, "cross_section_cm²": {"150 K": 4.1e-16, "450 K": 5.5e-16}, "its_activation_energy_near_300_K_eV": 0.01}}, "agreement_between_methods": {"the_level_lies": {"in the gap's upper half": "HSE06, DD-r²SCAN, HISS and r²SCAN"}, "the_electron's_capture_is": {"inverted": "HSE06, DD-r²SCAN, HISS and r²SCAN"}, "the_hole's_capture_is": {"inverted": "HSE06, DD-r²SCAN, HISS and r²SCAN"}, "range_of_λ_among_the_hybrids_as_percent_of_its_mean": 10}, "atoms_in_HSE06": {"orbital_that_takes_the_carrier": "By Löwdin's projections at x = 0.5 and one k-point, which can make like atoms differ, it has 50% on B1 (mostly p), 7% on C3 (mostly p), 7% on Si2 (mostly p) and 7% on O1 (mostly p), and 5% on the half of the atoms that is furthest from the defect.", "bonds_and_near_distances_that_change_most_Å_from_+1_to_0": ["Si2–B1 2.479 → 2.093", "Si1–O1 1.731 → 1.624", "Si2–O1 1.776 → 1.858", "Si5–C3 1.958 → 1.883", "Si2–C2 1.820 → 1.862", "Si2–C1 1.818 → 1.860"], "columns": "atom | place at x = 0, in Å from the defect's middle | move to x = 1, in Å | moments at x = 0 and 1, in μB | Bader charges likewise", "nearest_atoms": ["B1 | 0.00 -0.54 0.43 | 0.00 0.22 0.06 | 0.00 0.29 | -0.56 -0.90", "O1 | 0.00 0.54 -0.43 | 0.01 -0.02 -0.20 | 0.00 0.12 | -1.77 -1.86", "Si1 | 0.00 0.01 -2.08 | 0.00 -0.02 -0.09 | 0.00 0.02 | 2.94 2.97", "Si2 | 0.01 1.93 0.67 | 0.00 -0.17 0.07 | 0.00 0.16 | 2.93 2.77", "Si3 | 1.73 -1.16 0.85 | -0.06 0.06 0.00 | 0.00 0.04 | 2.77 2.75", "Si4 | -1.74 -1.17 0.84 | 0.06 0.07 0.00 | 0.00 0.04 | 2.77 2.75", "C1 | -1.57 2.61 0.06 | 0.03 -0.04 0.01 | 0.00 0.01 | -2.86 -2.85", "C2 | 1.58 2.62 0.06 | -0.03 -0.05 0.02 | 0.00 0.00 | -2.86 -2.84", "C3 | 0.00 1.60 2.52 | 0.00 0.07 0.12 | 0.00 0.10 | -2.81 -2.80", "Si5 | 0.00 3.43 3.22 | 0.00 0.02 0.04 | 0.00 0.03 | 2.82 2.85"]}, "curves_in_HSE06": {"columns": "x | Q in u½Å | the cell's energy in eV above its own minimum, of B_C–O_i(+1) | of B_C–O_i(0). Brackets mark a point that the curve leaves out, as one charge's electrons are changing their state there or before it, and a dash one that wasn't obtained.", "points": ["-1.50 | -2.99 | 2.597 | –", "-1.11 | -2.21 | 1.404 | (2.073)", "-0.73 | -1.46 | 0.606 | 1.359", "-0.36 | -0.72 | 0.143 | 0.923", "0.00 | 0.00 | 0.000 | 0.643", "0.25 | 0.50 | 0.068 | 0.445", "0.50 | 1.00 | 0.271 | 0.237", "0.75 | 1.50 | 0.607 | 0.069", "1.00 | 1.99 | 1.078 | 0.000", "1.37 | 2.73 | 2.012 | 0.204", "1.62 | 3.22 | 2.798 | 0.632", "1.88 | 3.75 | (3.778) | 1.435", "2.14 | 4.27 | (4.826) | 2.624"]}, "host_crystal": {"primitive_cell_Å": ["3.0779 0.0000 0.0000", "-1.5390 2.6655 0.0000", "0.0000 0.0000 10.0772"], "supercell_matrix": [[0, 4, 0], [2, -1, -1], [-5, -2, 0]], "nearest_image_Å": 12.3, "means_over_directions_in_r²SCAN": {"optical_permittivity": 6.64, "static_permittivity": 10.0, "mean_longitudinal_optical_phonon_meV": 121}, "masses_of_one_band_and_valley_in_HSE06": {"electron": {"density_of_states": 0.35, "harmonic_mean": 0.34}, "hole": {"density_of_states": 1.6, "harmonic_mean": 0.68}}}, "notes_on_the_results": {"notes_with_values_in_HSE06_unless_they_name_another_method": ["B_C–O_i(0) is never the lowest charge (a negative U), by at least 0.05 eV: +1 and -1 are equal at 1.82 eV from the valence band's edge, though their lowest states and its own aren't all on one kind of site.", "In HSE06, DD-r²SCAN, HISS and r²SCAN the level stops moving along the line before it reaches the conduction band. An excited state, which an extended curve may follow, or other motions could still take it there, so this doesn't show that electrons are captured slowly."]}, "run_times": ["HSE06 relaxation and search for lower electronic states in our DFT code, 3 runs (161 atoms): 25 to 35 s each on one H100.", "HSE06 in our DFT code: both charges' relaxations, the points of both curves, and the searches for lower electronic states (161 atoms): 246 s on one H100.", "HSE06 relaxation of the perfect supercell, and band edges in the primitive cell, in our DFT code (160 atoms): 17 s on one H200.", "HSE06 electron–phonon couplings with the band edges in our DFT code (161 atoms): 152 s on one H100.", "DD-r²SCAN in our DFT code: both charges' relaxations, the points of both curves, and the searches for lower electronic states (161 atoms): 315 s on one H100.", "DD-r²SCAN relaxation of the perfect supercell, and band edges in the primitive cell, in our DFT code (160 atoms): 22 s on one H200.", "HISS in our DFT code: both charges' relaxations, the points of both curves, and the searches for lower electronic states (161 atoms): 399 s on one H100.", "HISS relaxation of the perfect supercell, and band edges in the primitive cell, in our DFT code (160 atoms): 24 s on one H200.", "r²SCAN in our DFT code: both charges' relaxations, the points of both curves, and the searches for lower electronic states (161 atoms): 1,387 s on 32 vCPUs (AMD EPYC 9755).", "r²SCAN relaxation of the perfect supercell, and band edges in the primitive cell, in our DFT code (160 atoms): 27 s on 32 vCPUs (AMD EPYC)."]}